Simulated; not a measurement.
{"formula": "PuCu6Al6", "space_group": "Immm", "property": "orbital make-up of the electronic states", "method": {"name": "r²SCAN, with Löwdin's projections of the states", "program": "our DFT code", "known_error": "In our tests on 61 crystals, our DFT code and VASP agreed within 0.05 eV on a centre and 1 point on a share nine times in ten, but another choice of orbitals often changes a share by 10 to 60% of itself, and typically moves a centre by 0.1 eV, or by 0.3 for an early metal's d and 0.7 for a metal's p."}, "notes": ["Our DFT code projects the states on free atoms' orbitals, made orthogonal by Löwdin's method, and our own script averages over energy, so counts and shares are approximate.", "A shell's centre is the mean energy of the middle 80% of its filled states, over all its element's atoms, and its marks are the means around their 10% and 90% points. Its count includes its share of the bonds, so a formally empty shell has one too.", "Energies are from the Fermi level, and states are counted down to −12 eV, or −17 for Pu 6d and Al 3p. A shell may have gaps between its marks, so its centre is a mean and needn't be a level. Weight in a distant band can pull a mark far out, and the centre too.", "In reality the 5f states of Pu are much changed by spin–orbit coupling and by correlation, which are left out, so their figures are only a rough guide.", "Densities of states are of both spins, and are converged to about 5%, except beside narrow peaks and in dips. Those at the Fermi level are averaged over about 0.1 eV, so beside a steep edge they take in its tail.", "The rest of the states lies in shells that aren't named, such as most elements' outer s, or in no orbital, as between the atoms. Most metals' empty p shells aren't projected on, so their neighbours' counts and shares take in part of that weight.", "The d shell of Pu is wide enough to take in part of the neighbours' states, so its weight in the filled states and at the Fermi level can be too high.", "The remaining notes are on the crystal's structure and ground state.", "A partly filled 5f shell has several states in r²SCAN, and a calculation can end in one that is up to 0.1 eV per atom above the lowest, with another gap and another ranking of the magnetic orders. In our tests, r²SCAN's volumes for metals with moments on plutonium ran from 6% too small to 10% too large.", "The ground state's moments on plutonium are the spins alone, without the orbital moments that spin–orbit coupling brings. The real moments on plutonium, and their order, may be quite different, and in many such metals they vanish.", "DFT can miss strong correlation in the 5f bands of plutonium, so the real states at the Fermi level may be quite different.", "r²SCAN can give a metal moments that are too large, or that the real one lacks, and can choose the wrong order."], "structure": {"cell": {"a": 4.985, "b": 8.596, "c": 8.722}, "sites": [["Pu", "2a", 0, 0, 0], ["Cu", "4h", 0, 0.2681, 0.5], ["Cu", "8k", 0.25, 0.25, 0.25], ["Al", "4g", 0, 0.3456, 0], ["Al", "4i", 0, 0, 0.3485], ["Al", "4j", 0.5, 0, 0.2034]], "relaxed_in": "r²SCAN", "starting_structure": "a calculated one from the Alexandria database"}, "values": {"filled_shells": {"Pu 6d": {"electrons_per_atom": 3.3, "centre_eV": -2.94, "lower_mark_eV": -7.0, "upper_mark_eV": -0.5}, "Pu 5f": {"electrons_per_atom": 5.3, "centre_eV": -1.01, "lower_mark_eV": -2.0, "upper_mark_eV": -0.3}, "Cu 3d": {"electrons_per_atom": 9.7, "centre_eV": -3.63, "lower_mark_eV": -4.8, "upper_mark_eV": -2.4}, "Al 3p": {"electrons_per_atom": 2.3, "centre_eV": -3.74, "lower_mark_eV": -7.9, "upper_mark_eV": -0.8}}, "states_at_the_fermi_level_per_eV_per_atom": 0.35, "mean_states_per_eV_per_atom_in_ranges_from_the_fermi_level": {"−1.5 to 0 eV": 0.62, "−0.3 to 0 eV": 0.34, "0 to 0.3 eV": 0.34, "0 to 1.5 eV": 0.32}, "shares_at_the_fermi_level_percent": {"Pu 5f": 34, "Al 3p": 31, "Cu 3d": 11, "Pu 6d": 10, "the rest": 14}, "states_at_the_fermi_level_per_eV_per_atom_of_its_element": {"Pu 6d": 0.45, "Pu 5f": 1.57, "Cu 3d": 0.084, "Al 3p": 0.24}}, "ground_state": {"method": "r²SCAN", "program": "our DFT code", "energy_above_hull_meV_per_atom": 0, "magnetic_order": "antiferromagnetic"}, "notes_on_the_results": {"notes": ["Within 1.5 eV of the Fermi level the density of states, per eV and atom and averaged over about 0.1 eV, is highest (0.86) at −1.35 eV. It stays above half of that from −1.78 to −0.33 eV, which reaches beyond those 1.5 eV. Within 1.5 eV of the Fermi level it is lowest (0.20) at +1.20 eV."]}, "run_times": {"this_property": ["Our DFT code, r²SCAN single point with density of states (26 atoms, 192 k-points, 1,176-point k-mesh for the density of states, spin-polarised): 4.0 min on 16 vCPUs (Intel Xeon)."]}}